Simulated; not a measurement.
{"formula": "Tl2MoO4", "space_group": "C2", "property": "band gap under pressure", "method": {"name": "r²SCAN, from cells of slightly less and more volume with the shape and atoms relaxed, at 0 K", "program": "dft", "known_error": "In our tests of r²SCAN on nine mostly stiff crystals without moments, the gap's dE/d ln V was on average 1.0 eV from the measured one and its dE/dP 7 meV per GPa, though a soft crystal's error per GPa can be many times that."}, "notes": ["The slopes leave out spin–orbit coupling, which can change them.", "The remaining notes are on the crystal's structure and ground state.", "In a wide-gap oxide of Ti, V, Nb, Ta, Mo or W, the gap in r²SCAN is typically 0 to 15% below the measured edge of absorption, by our tests.", "With spin–orbit coupling a gap in r²SCAN is usually too narrow, so it needn't be nearer the real one than the gap without."], "values": {"gap_slope_with_pressure_meV_per_GPa": -173, "gap_slope_with_log_volume_eV": 3.89, "least_direct_gap_slope_with_log_volume_eV": 3.85, "hydrostatic_bulk_modulus_GPa": 22.5}, "structure": {"cell": {"a": 10.454, "b": 6.498, "c": 8.046, "beta": 91.41}, "sites": [["Tl", "2a", 0, 0, 0], ["Tl", "2b", 0, 0.0422, 0.5], ["Tl", "4c", 0.164, 0.4974, 0.8183], ["Mo", "4c", 0.1609, 0.5194, 0.3075], ["O", "4c", 0.0506, 0.726, 0.3024], ["O", "4c", 0.0841, 0.3152, 0.1973], ["O", "4c", 0.1981, 0.437, 0.5125], ["O", "4c", 0.1973, 0.0928, 0.7943]], "relaxed_in": "r²SCAN", "starting_structure": "a measured one from the Crystallography Open Database"}, "ground_state": {"method": "r²SCAN", "program": "dft", "energy_above_hull_meV_per_atom": 0, "band_gap_eV": 3.51, "band_gap_with_spin_orbit_eV": 3.33, "magnetic_order": "none"}, "notes_on_the_results": {"notes": ["With 2% less and more volume (steps of 0.02 in ln V), and the shape and atoms relaxed, the pressure changes by +0.48 and −0.42 GPa, which is a bulk modulus of 22.5 GPa. Each 1% of volume changes a by 0.31%, b by 0.33% and c by 0.36%, and the angles too.", "The r²SCAN gap changes by −79 meV when squeezed and by +76 meV when stretched, so dE/d ln V is 3.89 eV and dE/dP is −172.8 meV per GPa.", "The least direct gap changes by −80 meV when squeezed and by +74 meV when stretched, so its dE/d ln V is 3.85 eV and its dE/dP is −171.0 meV per GPa."]}, "run_times": {"this_property": ["r²SCAN relaxation in a fixed cell, 7 runs (14 atoms, 144 k-points): from 15 s (1 step) to 49 s (6 steps) on 16 vCPUs (AMD EPYC), summing to 3.8 min.", "r²SCAN single point with band energies, 3 runs (14 atoms, 36 k-points, bands at 52 k-points): 10 to 12 s each on 16 vCPUs (AMD EPYC), summing to 33 s.", "Together these used 70 vCPU-minutes."]}}